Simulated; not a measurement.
{"series": "Substitutes for Ga, and its vacancy, at the 30° Shockley partial (Ga core) in GaP", "what_changes": "the defect", "about": "These values are gathered from the members' own records, and the series may have further members that aren't given here. A pair of members is compared in the methods that have both. The methods disagree on it if two put it in opposite orders, each by more than any stated margin, and it's otherwise too close to tell if one is within that margin. Signs are counted likewise. A percentage is null where the mean size is within the margin. Agreement between methods doesn't show that they're right.", "quantities": [{"quantity": "the binding energy at the best place found, with the Fermi level at mid-gap unless a note says otherwise, in eV (positive for attraction)", "methods_and_checks": ["Plane-wave PAW DFT, on periodic arrays of dislocations 1 to 4 nm apart. r²SCAN relaxed the structures, and the other methods are single points. This kind of calculation missed its small check against measurements. In Si, r²SCAN binds neutral O 44% and neutral B 90% more strongly than measured, and neutral Au 53% more weakly, though measurements average over sites. A weaker check of sites, mostly against images of nitride alloys, passed with 9 of 10: in eight cases in GaN, AlN and diamond (four from one experiment) r²SCAN puts the solute on the observed side of the core, as its size alone would, and in GaN it picks the dislocation that gathers more Al, but not the one that gathers more Mg. Binding energies in other hosts, and the charge levels, are unchecked."], "members": [{"member": "vacancy", "note": "Its charge is −1 at the core and −2 in the perfect crystal. Its record lists doubts.", "r²SCAN": 1.79, "HSE06": 2.05, "dielectric-dependent r²SCAN hybrid": 1.91}, {"member": "Be", "note": "Its charge is +1 at the core and −1 in the perfect crystal. Its record lists doubts.", "r²SCAN": -0.08, "dielectric-dependent r²SCAN hybrid": 0.03}, {"member": "B", "r²SCAN": 0.42, "HSE06": 0.43, "dielectric-dependent r²SCAN hybrid": 0.43}, {"member": "C", "note": "Its charge is +1 at the core and +1 in the perfect crystal. The guest has left its site and is bonded to Ga, as when it changes places with a neighbour, both at the core and in the perfect crystal. Its record lists doubts.", "r²SCAN": 1.78, "HSE06": 1.84, "dielectric-dependent r²SCAN hybrid": 1.85}, {"member": "Mg", "note": "Its charge is −1 at the core and −1 in the perfect crystal. Its record lists doubts."}, {"member": "Al", "r²SCAN": 0.04, "HSE06": 0.04, "dielectric-dependent r²SCAN hybrid": 0.04}, {"member": "Si", "note": "Its charge is +1 at the core and +1 in the perfect crystal. Its record lists doubts.", "r²SCAN": 0.68, "HSE06": 0.71, "dielectric-dependent r²SCAN hybrid": 0.71}, {"member": "P", "note": "Its charge is +2 at the core and +1 in the perfect crystal. Its record lists doubts.", "r²SCAN": 1.7, "HSE06": 1.9, "dielectric-dependent r²SCAN hybrid": 1.81}, {"member": "Ti", "r²SCAN": 0.42, "HSE06": 0.42, "dielectric-dependent r²SCAN hybrid": 0.44}, {"member": "Cr", "note": "Its charge is −1 at the core and −1 in the perfect crystal. Its record lists doubts."}, {"member": "Mn", "note": "Its charge is −1 at the core and −1 in the perfect crystal. Its record lists doubts."}, {"member": "Ni", "note": "Its charge is 0 at the core and −1 in the perfect crystal.", "r²SCAN": 0.4, "HSE06": 0.43, "dielectric-dependent r²SCAN hybrid": 0.32}, {"member": "Cu", "note": "Its charge is 0 at the core and −2 in the perfect crystal.", "r²SCAN": 0.63, "HSE06": 0.95, "dielectric-dependent r²SCAN hybrid": 0.81}, {"member": "Zn", "note": "Its charge is +1 at the core and −1 in the perfect crystal. Its record lists doubts.", "r²SCAN": -0.06, "dielectric-dependent r²SCAN hybrid": 0.06}, {"member": "Ge", "note": "Its charge is +1 at the core and +1 in the perfect crystal. Its record lists doubts.", "r²SCAN": 0.86, "HSE06": 0.88, "dielectric-dependent r²SCAN hybrid": 0.89}, {"member": "As", "note": "Its charge is +2 at the core and +1 in the perfect crystal. Its record lists doubts.", "r²SCAN": 1.43, "HSE06": 1.65, "dielectric-dependent r²SCAN hybrid": 1.56}, {"member": "Cd", "note": "Its charge is +1 at the core and −1 in the perfect crystal. Its record lists doubts.", "r²SCAN": 0.04}, {"member": "In"}, {"member": "Sn", "note": "Its charge is +1 at the core and +1 in the perfect crystal. Its record lists doubts.", "r²SCAN": 0.69, "HSE06": 0.73, "dielectric-dependent r²SCAN hybrid": 0.72}, {"member": "Au", "note": "Its charge is 0 at the core and −2 in the perfect crystal.", "r²SCAN": 0.97, "HSE06": 1.22, "dielectric-dependent r²SCAN hybrid": 1.11}]}]}